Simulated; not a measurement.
{"formula": "Y4Ti3GeO14", "space_group": "R-3m", "property": "doping limits", "method": {"name": "r²SCAN supercells of the charged native defects, at one k-point, corrected for their size, and set against HSE06's band edges", "program": "VASP 6.6.1, with our DFT code for the band edges and the permittivity, and pydefect 0.10.1 for the correction", "known_error": "Where two crystals' limits differed by 0.75 eV or more, the one with the lower value had reached the higher measured carrier density in 26 of 26 p-type pairs, mostly against three oxides, and 36 of 47 n-type ones, and in wide gaps the limits can be too hopeful by 0.7 eV or more."}, "notes": ["The limits are from vacancies of Y, Ti, Ge and O; interstitial Y, Ti, Ge and O; the antisites O on Y, O on Ti, O on Ge, Y on O, Ti on O, Ti on Y, Ge on O, Ge on Y, Y on Ti, Y on Ge and Ge on Ti. Net charges are in brackets, with any spin. With its electrons paired, each is taken at its usual charges, or, if it has none, at growing charges of both signs, up to one that is too great for it, and beyond 4 only as far as its ions' full charges lead. Unpaired electrons are tried where one of those states has a level for them. A listed state needn't be the defect's stable one anywhere in the gap, and at a high charge may include carriers that the host traps beside it. The supercell has 88 atoms, and its images lie 10.1 Å apart. There, at one mean-value k-point, away from Γ, VASP relaxed 179 defect structures with PBEsol, and then, with r²SCAN, each defect's best at each charge that it held. A relaxation stops, often at its first step in the second functional, once it is predicted to gain under 4 meV more in the first or 8 meV in the second, and that gain is counted. One that runs out of steps may have up to 50 meV left. The size correction (after Kumagai and Oba) uses a static permittivity of 42 to 103 by axis.", "A limit is the Fermi level at which the first of these native defects costs nothing, and says nothing of whether a dopant dissolves or is shallow.", "The remaining notes are on the crystal's structure and ground state.", "In a wide-gap oxide of Ti, V, Nb, Ta, Mo or W, the gap in r²SCAN is typically 0 to 15% below the measured edge of absorption, by our tests."], "caution": "Some of these results are doubtful; see the notes after them.", "structure": {"cell": {"a": 7.116, "c": 17.373}, "sites": [["Y", "3a", 0, 0, 0], ["Y", "9d", 0.5, 0, 0.5], ["Ti", "9e", 0.5, 0, 0], ["Ge", "3b", 0, 0, 0.5], ["O", "6c", 0, 0, 0.1255], ["O", "18h", 0.132, 0.868, 0.4435], ["O", "18h", 0.1362, 0.8638, 0.6949]], "relaxed_in": "r²SCAN", "starting_structure": "a guess, made by putting other elements into another crystal's structure, and relaxing or resizing it with learned potentials"}, "values": {"host_band_gap_eV": 4.49, "p_type_limit_above_valence_band_eV": 1.53, "n_type_limit_below_conduction_band_eV": 1.04, "growth_for_these_limits": "the best for each doping", "are_only_lower_bounds": true}, "ground_state": {"method": "r²SCAN", "program": "our DFT code", "energy_above_hull_meV_per_atom": 6, "magnetic_order": "none"}, "notes_on_the_results": {"notes": ["Aligned by the mean electrostatic potential, HSE06's valence-band top lies 0.73 eV below r²SCAN's, and its conduction-band bottom 0.54 eV above r²SCAN's, whose gap is 3.22 eV with the supercell's settings. HSE06 can make a gap this wide too narrow, and both limits too hopeful. In our tests the limits were up to 0.7 eV too hopeful in main-group oxides and nitrides, and the gaps fell shortest in salts, while those of titanates and a tantalate were about right. The chemical potentials are bounded by the crystal's competing phases, calculated in our DFT code with r²SCAN at 0 K, and by O₂ at 1000 K and 1 bar, with free energies from CODATA and the NIST-JANAF tables. Any lower form of its own formula is ignored. These energies put the crystal 6 meV per atom above its competing phases of other formulas, which is within the functional's error, so it is taken as level with them, which narrows the chemical potentials' range or fixes them.", "p-type limit: 1.53 eV, counted from the valence-band top into the gap. With the Fermi level there, the O vacancy (2+) costs nothing. This is with chemical potentials, counted from the elements at 0 K, of −8.19 eV for Y, −8.07 eV for Ti, −3.66 eV for Ge and −1.10 eV for O, in equilibrium with O₂ gas at 1000 K and 1 bar, solid Y₂Ge₂O₇ from the Materials Project, solid Y₂Ti₂O₇ (structure by analogy) and solid Y₂TiO₅ from the Materials Project.", "In that growth, with the Fermi level at the valence-band top, the formation energies, in the order in which the donors would pin it, are −3.06 eV for the O vacancy (2+), −7.26 eV for Ti on O (6+), −6.85 eV for Ge on O (6+), −4.07 eV for interstitial Ge (4+), −3.99 eV for interstitial Ti (4+), −4.23 eV for Ti on O (5+, spin 1/2), −0.70 eV for Ti on Y (+), −3.45 eV for Ge on O (5+, spin 1/2), −3.23 eV for Y on O (5+), −1.34 eV for Ge on O (4+), −0.97 eV for interstitial Ti (3+, spin 1/2), −0.31 eV for Ge on Y (+), −1.19 eV for Ti on O (4+), −0.54 eV for interstitial Y (3+), −0.43 eV for interstitial Ge (3+, spin 1/2), 0.06 eV for Y on O (4+, spin 1/2), 2.32 eV for O on Ge (5+, spin 1/2), 1.61 eV for Ge on O (3+, spin 1/2), 2.12 eV for Ti on O (3+, spin 1/2), 3.11 eV for O on Ge (4+), 1.67 eV for interstitial Ge (2+), 2.77 eV for Y on O (3+), 3.94 eV for O on Ge (3+, spin 1/2), 3.82 eV for interstitial Y (2+, spin 1/2), 3.87 eV for Ge on O (2+), 5.78 eV for Ti on O (2+), 5.80 eV for O on Ge (2+, spin 1), 5.93 eV for O on Y (+), 6.75 eV for O on Ti (+, spin 1/2) and 6.86 eV for O on Ge (+, spin 1/2). Around the O vacancy (2+), its nearest Ge (at first 1.90 Å away) moves about 0.2 Å outwards, and its nearest Ti (at first 1.96 Å away) moves about 0.25 Å outwards.", "n-type limit: 1.04 eV, counted from the conduction-band bottom into the gap. With the Fermi level there, the Y vacancy (3−) costs nothing. This is with chemical potentials, counted from the elements at 0 K, of −5.44 eV for Y, −4.41 eV for Ti, 0.00 eV for Ge and −2.93 eV for O, in equilibrium with elemental Ge, solid Y₂Ge₂O₇ from the Materials Project, solid Y₂Ti₂O₇ (structure by analogy) and solid Y₂TiO₅ from the Materials Project. The limit depends on how stable solid Y₂Ti₂O₇ really is, for which only a predicted structure was used.", "In that growth, with the Fermi level at the conduction-band bottom, the formation energies, in the order in which the acceptors would pin it, are −3.12 eV for the Y vacancy (3−), −2.03 eV for O on Y (5−), −1.50 eV for the Ge vacancy (4−), −1.26 eV for the Ti vacancy (4−), −1.85 eV for O on Ge (6−), −0.56 eV for interstitial O (2−), −0.95 eV for O on Y (4−, spin 1/2), −0.05 eV for Y on Ti (−), 0.80 eV for O on Ge (5−, spin 1/2), 0.17 eV for Y on Ge (−), 0.69 eV for O on Y (3−), 0.31 eV for Ge on Y (−), 1.90 eV for the Ti vacancy (3−, spin 1/2), 2.84 eV for O on Ti (4−), 2.89 eV for O on Ge (4−), 2.75 eV for the Ge vacancy (3−, spin 1/2), 5.31 eV for O on Ge (3−, spin 1/2), 5.54 eV for O on Ti (3−, spin 1/2), 8.89 eV for Ti on O (4−), 4.56 eV for O on Y (2−, spin 1/2), 5.11 eV for Ge on O (2−), 2.73 eV for interstitial O (−, spin 1/2), 7.58 eV for O on Ti (2−), 7.69 eV for O on Ge (2−), 8.49 eV for Ti on O (2−), 6.04 eV for Ge on O (−, spin 1/2), 7.81 eV for O on Y (−), 8.76 eV for Ti on O (−, spin 1/2), 10.27 eV for O on Ge (−, spin 1/2) and 10.35 eV for O on Ti (−, spin 1/2). Where a defect costs more at a greater charge, by these energies it never takes that charge with the Fermi level in the gap. Around the Y vacancy (3−), its 8 nearest O (at first 2.18 to 2.48 Å away) move by up to 0.3 Å outwards.", "O on Y (3+), O on Y (2+) and O on Ti (2+) are left out, since each doesn't hold that charge here, and takes electrons from the valence band or from distant atoms. Y on O (+), O on Y (6−), O on Ti (6−), O on Ti (5−), Y on O (−), Ti on O (3−), Ge on O (4−), Ge on O (3−), Ge on Ti (2−) and Ge on Ti (−) are left out, since each doesn't hold that charge here, and gives electrons to the conduction band or to distant atoms. Whether a defect holds a charge was tested only in PBEsol or r²SCAN, so a state that is left out might be held with the Fermi level between r²SCAN's band edge and HSE06's. Ti on Ge wasn't calculated, being neutral at the ions' usual charges. But such an added ion may take another charge, so a limit may be too hopeful. One of the runs for each of Y on O (5+) and O on Y (−) gave no usable energy, so a cheaper form may have been missed. A hole or an electron in a wide orbital that is made of a band's own states is taken to move with that band's edge from r²SCAN to HSE06. The formation energies above include that change, which is 0.54 eV for interstitial Y (2+, spin 1/2), 0.73 eV for the Ge vacancy (3−, spin 1/2), 1.08 eV for Ti on O (2−) and 1.08 eV for Ti on O (−, spin 1/2)."]}, "run_times": {"this_property": ["Our DFT code, r²SCAN single point (22 atoms, 50 k-points): 5 s on 4 vCPUs (AMD EPYC).", "Our DFT code, HSE06 single point with band energies (22 atoms, 3×3×3 k-mesh, bands at 2 k-points): 47 s on 16 vCPUs (AMD EPYC).", "Our DFT code, r²SCAN single point with band energies (22 atoms, 4×4×4 k-mesh, bands at 4 k-points): 7 s on 4 vCPUs (AMD EPYC).", "Our DFT code, r²SCAN DFPT Γ-point phonons, permittivity and Born charges with their ground state (22 atoms, 50 k-points, further k-points of its own for the field's response): 40 s on 16 vCPUs (AMD EPYC).", "pydefect, finite-size charge corrections, 239 runs: 2 to 5 s each on 4 vCPUs, summing to 9.6 min.", "Its runs, timed or not, include those on the perfect crystal, and any on an element, but not those behind its hull of competing phases."]}}